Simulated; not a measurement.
{"step": "H2O* → OH* + H*", "covered_by": "PF3*, 3 in the cell, or 3.0 a nm²", "face": "Rh(111)", "about": "Part of a network of reactions for the thermal atomic layer deposition of Rh on itself. The slab was cut from the crystal at rev-vdW-DF2's lattice (a = 3.811 Å), and is 6.6 Å thick, with its lowest 50% of atoms held. In rev-vdW-DF2's tests of this slab with Cl, CO and an adatom, a finer k-mesh than the energies' moved an energy of adsorption by up to 0.01 eV (0.6%), a wider cell (where the site was the same) by 0.04 eV (2.1%), and more held layers by 0.06 eV (3.0%), where the percentages are of those energies' mean size. The clean slab has no moment in rev-vdW-DF2, but r²SCAN+rVV10 has a magnetic state that is 3 meV an atom lower, which isn't used.", "method": "Plane-wave PAW DFT in our DFT code. rev-vdW-DF2 made the structures and vibrations, from starts that learned potentials proposed, and r²SCAN+rVV10, optB88-vdW and RPBE are single points on those structures. optB88-vdW is close kin to rev-vdW-DF2, so their agreement shows little. RPBE has no dispersion, so it binds large fragments too weakly, to the slab and to each other. A star marks what is adsorbed. Energies are electronic, with no zero-point energy unless they say so. PET-MAD ran with D3 dispersion. The slab is Rh64, with its lowest 32 atoms held, in a cell of 1.01 nm² by 22.5 Å, with a dipole correction. Its k-mesh is 2×2 shifted for structures and 3×3 shifted for energies, which are extrapolated from a Gaussian smearing of 0.2 eV. Each energy had a search for lower electronic states. rev-vdW-DF2's also tested for a magnet, and the other methods have spin only where it found one. In a bond or a structure the slab's atoms are marked (s) and the layer's (l), and z is from the slab's highest atom under the layer alone. Atoms count as bonded within 1.22 times the sum of their covalent radii plus 0.1 Å, and hollows of different stacking aren't told apart. Wavenumbers are with the slab held still, so by the reduced mass the stretch of a bond to one of its atoms is too low, by up to about half where that atom is much the lighter. The layer is held still too, so the stretch of a heavy atom's bond to one of its light atoms can be several times too low. The layer's copies are spectators, and whatever the equation names is added to them. Every structure has that same count, which stay whole on the slab but are arranged anew, and its energy is taken against the layer alone, as its own search arranged it, which needn't be the lowest way. What is added can squeeze the spectators into the rest of a small cell, which can cost more than on a wide face at this coverage. Only a metal atom that is added, bare or in a complex, may bond to spectators, and not if one of its ligands is their like. Any other bond to one counts as another species, and so as another step. Whether such a layer would form, or last at a process's temperature, isn't tested here. Each reactant and product is at its lowest found, in a cell of its own with the whole layer.", "the_layer_alone_in_rev-vdW-DF2": {"copies_by_their_bonds": {"P to 1 Rh": 3}}, "search": "The learned potential PET-MAD began 18 scans and 40 guesses with the bonds half made, tried tops in 64 further arrangements of the spectators, and refined the lowest. DFT tried 3 of its lowest paths, and a lower one may exist. Moves between sites, of the spectators too, are taken to be faster than the step.", "known_errors": ["Against 15 barriers of small molecules on Ru, Rh, Ir and NiAl, derived from measurements (three are those of functionals that match molecular beams, one of them RPBE), the mean absolute error was 0.41 eV (46% of the mean size) in rev-vdW-DF2, 0.50 (55%) in r²SCAN+rVV10, 0.35 (39%) in optB88-vdW and 0.16 (18%) in RPBE. On average rev-vdW-DF2 put the 7 from the gas 0.56 eV (77%) too low, the 5 splittings on the surface 0.29 eV (31%) too low and the 3 recombinations 0.28 eV (22%) too high. In rev-vdW-DF2, 29 differences between them of over 0.2 eV (0.87 on average) were 58% off, and 86% had the right sign. So rev-vdW-DF2 missed our pass mark (0.2 eV and 25%, with differences under 50% off and 85% right in sign). RPBE met it. Trends between faces are barely tested. No measured case had a halogen, a precursor or a large ligand, or was on Mo or a silicide.", "That check is of clean faces. Among spectators only two values were checked, water's binding among O on Ru and CO's barrier to burning among O on Rh (with 0.44 of a layer, against the measured 0.5), and the mean absolute error was 0.18 eV (20% of the mean size) in rev-vdW-DF2, 0.33 (37%) in r²SCAN+rVV10, 0.18 (21%) in optB88-vdW and 0.27 (30%) in RPBE. These are too few for a pass.", "A lower arrangement may exist. A fragment that is no step's reactant has seldom had such a start.", "Of 161 random states and tops on covered faces, a search twice as long from another seed found one lower by over 0.1 eV for 29 (18%), by 1.12 eV at most, and only a higher one for 25. It found one for 1 of the 2 that had none.", "In 14 random cases with no spin in the narrower cells, VASP's r²SCAN+rVV10 gave the saddles' heights over their two ends within 0.008 eV of this program's on average (1.0% of their mean size), and 0.04 eV at worst."], "outcome": "The top is a saddle that was converged on DFT's forces, with a negative curvature along its mode. DFT relaxations from its two sides gave the structures before and after it. Those could stop at 0.05 eV/Å, so either may be a shelf and no true minimum.", "top_above_the_reactants_eV": {"covered": {"rev-vdW-DF2": 1.02, "r²SCAN+rVV10": 1.05, "optB88-vdW": 1.07, "RPBE": 1.16, "range": "0.14 eV, 13% of their mean size (0.05 eV without RPBE)"}, "clean": {"rev-vdW-DF2": 0.92, "r²SCAN+rVV10": 0.97, "optB88-vdW": 0.95, "RPBE": 1.01}}, "top_above_the_free_molecule_eV": {"covered": {"rev-vdW-DF2": 0.44, "r²SCAN+rVV10": 0.32, "optB88-vdW": 0.46, "RPBE": 1.06, "range": "0.74 eV, 130% of their mean size (0.14 eV without RPBE)", "signs": "agree"}, "clean": {"rev-vdW-DF2": 0.41, "r²SCAN+rVV10": 0.32, "optB88-vdW": 0.44, "RPBE": 0.93}}, "top_above_the_products_eV": {"covered": {"rev-vdW-DF2": 0.97, "r²SCAN+rVV10": 1.14, "optB88-vdW": 0.97, "RPBE": 0.85, "range": "0.29 eV, 30% of their mean size (0.17 eV without RPBE)"}, "clean": {"rev-vdW-DF2": 0.95, "r²SCAN+rVV10": 1.14, "optB88-vdW": 0.94, "RPBE": 0.77}}, "reaction_energy_eV": {"covered": {"rev-vdW-DF2": 0.05, "r²SCAN+rVV10": -0.09, "optB88-vdW": 0.1, "RPBE": 0.31, "range": "0.40 eV, 291% of their mean size (0.19 eV without RPBE)", "signs": "differ"}, "clean": {"rev-vdW-DF2": -0.03, "r²SCAN+rVV10": -0.17, "optB88-vdW": 0.01, "RPBE": 0.24}}, "rise_of_the_top_from_the_clean_face_eV": {"rev-vdW-DF2": 0.02, "r²SCAN+rVV10": 0.0, "optB88-vdW": 0.02, "RPBE": 0.13, "range": "0.13 eV, of values near zero (0.02 eV without RPBE)", "signs": "too near zero to tell"}, "rates": {"about": "By transition-state theory, at kT/h over the highest in free energy of the top and the two sides, with no tunnelling, diffusion or count of equivalent paths. Where two fragments meet, a constant is per site, and is to be multiplied by both coverages. The adsorbate's atoms vibrate harmonically on a rigid slab, with imaginary modes and those under 50 cm⁻¹ raised to that, which understates the entropy of what is loosely bound. They leave out the layer's own vibrations and the entropy of its arrangements.", "°C": [200, 300, 400], "forward": {"rev-vdW-DF2_zero_point_change_to_the_top_eV": -0.22, "rev-vdW-DF2_prefactor_over_the_top_at_300_°C_per_s": "1.9e+12", "log10_rate_constant_per_s": {"rev-vdW-DF2": [3.7, 5.2, 6.3], "r²SCAN+rVV10": [3.4, 5.0, 6.1], "optB88-vdW": [3.2, 4.8, 5.9], "RPBE": [2.2, 4.0, 5.3], "range": [1.5, 1.2, 1.0], "range_without_RPBE": [0.5, 0.4, 0.4]}}, "backward": {"rev-vdW-DF2_zero_point_change_to_the_top_eV": -0.07, "rev-vdW-DF2_prefactor_over_the_top_at_300_°C_per_s": "2.1e+13", "log10_rate_constant_per_s": {"rev-vdW-DF2": [3.7, 5.4, 6.6], "r²SCAN+rVV10": [1.9, 3.9, 5.4], "optB88-vdW": [3.6, 5.4, 6.6], "RPBE": [4.9, 6.5, 7.5], "range": [3.0, 2.6, 2.1], "range_without_RPBE": [1.8, 1.5, 1.2]}}, "from_the_gas": {"about": "Of an ideal gas that is trapped at every collision, and then either leaves or takes this step, on 15 sites a nm². It assumes a free way to where the path begins, which may be a ready hole in the layer, so the real chance may be orders of magnitude lower.", "collisions_per_site_and_s_at_10_Pa": [19000.0, 17000.0, 16000.0], "log10_chance_per_collision_if_the_way_in_is_free": {"rev-vdW-DF2": [-6.0, -5.4, -4.9], "r²SCAN+rVV10": [-4.8, -4.4, -4.0], "optB88-vdW": [-6.3, -5.6, -5.1], "RPBE": [-12.7, -10.9, -9.5], "range": [7.9, 6.5, 5.5], "range_without_RPBE": [1.5, 1.2, 1.1]}}}, "in_rev-vdW-DF2": {"apart": {"H2O*": "O to 1 Rh", "H*": "H to 3 Rh", "OH*": "O to 3 Rh"}, "along_the_path": {"before": {"eV_against_the_top_on_the_structures_mesh": -1.0, "parting_O1–H2_Å": 0.98, "bonded": "O to 1 Rh"}, "top": {"eV_against_the_top_on_the_structures_mesh": 0.0, "parting_O1–H2_Å": 1.53, "bonded": "O to 1 Rh; H to 2 Rh"}, "after": {"eV_against_the_top_on_the_structures_mesh": -0.9, "parting_O1–H2_Å": 4.42, "bonded": "O to 2 Rh; H to 3 Rh"}}, "at_the_top": {"bonds_to_the_slab_Å": {"O1–Rh(s)": [2.06], "H2–Rh(s)": [1.84, 1.93]}, "own_bonds_Å": {"O1–H3": 0.98}, "bader_charge_e": -0.27, "bader_charges_e": {"O1": -0.94, "H2": 0.12, "H3": 0.55}, "work_function_eV": {"the_layer_alone": 5.61, "with_it": 5.6}, "wavenumbers_cm-1": "912i 127 163 325 428 642 749 843 3582", "to_the_nearest_spectators_Å": ["H3–F(l) 2.35", "H2–F(l) 3.29", "O1–F(l) 4.07"], "structure_Å": "O1 0.00 0.00 1.87; H2 -1.04 0.77 1.05; H3 0.52 0.72 2.27; Rh(s) 0.54 -0.20 -0.11; Rh(s) -2.18 -0.19 -0.17; Rh(s) -0.85 2.15 -0.15; F(l) 0.63 2.99 2.87; F(l) -3.74 0.55 2.93; F(l) -0.65 -3.90 2.86"}}, "run_times": ["a search for a fragment's layers with the learned potential PET-MAD (96 atoms): 1,648 s on 16 vCPUs (AMD EPYC).", "anneals by molecular dynamics, and relaxations with a learned potential, and not DFT (76 atoms): 96 s on one shared H100.", "relaxations with a learned potential, and not DFT (76 atoms): 1 s on one shared H100.", "rev-vdW-DF2 relaxation of a slab in our DFT code, 4 runs (76 atoms): 60 to 144 s each on 16 vCPUs (AMD EPYC).", "rev-vdW-DF2 single point on a slab in our DFT code, with a search for lower electronic states, 3 runs (76 to 79 atoms): 48 to 393 s each on 16 vCPUs (AMD EPYC, Intel Xeon).", "a search for a fragment's poses with the learned potential PET-MAD (67 atoms): 63 s on 16 vCPUs (AMD EPYC).", "a search for a step's saddles with the learned potential PET-MAD, 2 runs (67 to 79 atoms): 324 to 1,232 s each on 16 vCPUs (AMD EPYC).", "a search for a fragment's poses among spectators with the learned potential PET-MAD (79 atoms): 304 s on 16 vCPUs (Intel Xeon).", "rev-vdW-DF2 search for a saddle and its ends in our DFT code, with the learned potential PET-MAD choosing the steps (79 atoms): 873 s on 16 vCPUs (AMD EPYC).", "r²SCAN+rVV10 single point on a slab in our DFT code, with a search for lower electronic states, 2 runs (76 to 79 atoms): 117 to 198 s each on 16 vCPUs (AMD EPYC, Intel Xeon).", "optB88-vdW single point on a slab in our DFT code, with a search for lower electronic states, 2 runs (76 to 79 atoms): 39 to 165 s each on 16 vCPUs (AMD EPYC, Intel Xeon).", "RPBE single point on a slab in our DFT code, with a search for lower electronic states, 2 runs (76 to 79 atoms): 35 to 44 s each on 16 vCPUs (AMD EPYC).", "rev-vdW-DF2 force constants of an adsorbate by finite differences in our DFT code (79 atoms): 237 s on 16 vCPUs (AMD EPYC)."]}